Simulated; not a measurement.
{"material": "ZrO2 with Y on 6.25% of the cation sites and compensating vacancies on 1.56% of the O sites, as a (111) film at -2% biaxial strain", "series": ["Fluorite oxides with 2 Y on cation sites and 1 anion vacancy, in a cell of 32 formula units, as a (111) film at -2% strain: the host changes", "ZrO2 with 2 X on cation sites and 1 anion vacancy, in a cell of 32 formula units, as a (111) film at -2% strain: the element X changes", "ZrO2 with 2 Y on cation sites and 1 anion vacancy, in a cell of 32 formula units, as a (111) film: the strain changes", "ZrO2 with 2n Y on cation sites and n anion vacancies, in a cell of 32 formula units, as a (111) film at -2% strain: the number n changes"], "method": "Plane-wave PAW DFT in our DFT code, with static nuclei, in a neutral periodic cell of 32 formula units, Zr30Y2O63. Structures were searched with the learned potential PET-MAD, which also proposed the steps, and relaxed on r²SCAN+rVV10's forces at the k-point (¼, ¼, ¼). Values in r²SCAN, PBEsol and LDA are each relaxed again in that functional, on its own lattice, and HSE06's are single points on the r²SCAN+rVV10 structures. Energies, gaps and charges are taken on four k-points that include Γ, after a search for lower electronic states, which also tries spin in the main method, and in the others if the gap is narrow. A gap is between the last filled and the first empty level there, a defect's included. The smooth cutoff is centred at 570 eV, or 510 eV in HSE06. The film is a bulk cell with no surfaces, whose plane is held at this strain from the same composition's stress-free polar phase (positive is tensile). It can stretch and shear out of that plane. The polar phase's long axis is a, its polar and spacer layers alternate along b, and its polar axis is c. Space groups are those of the pure oxides. The starting state was tested for a plateau by relaxing its atoms further, towards 0.001 eV/Å, and then its cell if they moved, and any fall of over 0.5 meV per formula unit was kept. The reversed states and any minimum on a route weren't tested so. The cations are in one fixed quasi-random arrangement. Coordinations are Hoppe's effective ones, with their weighted bond lengths. The dopants' and vacancies' sites aren't searched again in the reversed state, so it can differ in energy. Uniform reversal is a climbing elastic band on which the rows of anions along c are held in step, as is the ions' net shift along a and b. The atoms are otherwise free. A barrier is its top over the starting state. That top wasn't tested for a second unstable direction, so a lower way may lie beside it. The polarisation is half the charge that a reversal moves along c, by Berry phases. Those phases, and the images' and the reversed state's energies, are at (¼, ¼, ¼). The steepest slope is the field along c at which the band's own path would run downhill throughout. Nothing is relaxed in a field, so it only estimates the intrinsic coercive field. Real films switch by nuclei and moving walls, at lower fields. The free path holds no atoms, and its barrier depends on the cell's size. It was searched with PET-MAD, on which its way between the saddles rests. The other methods have only the saddle that is highest in the main one.", "known_errors": ["The checks against measurements give mean differences, for r²SCAN+rVV10 unless another method is named. Our marks were set beforehand. A value's is in brackets, and changes between compositions or stresses have to be within 50% of their size, with 80% going the right way.", "The polarisation by the tetragonal route, against spontaneous ones inferred from Y-doped HfO2 films: 12% off on 3 values (mark 20%). This met our marks.", "That polarisation, against √3 times the remanent one of (111) HfO2 films with Ce, Y or Zr: 2.1 times as large on 5 values (mark 20%); the changes are 46% off; 2 of 2 go the right way. This missed our marks. A remanent value counts only the part of a film that is polar and switches.", "The steepest slope of a uniform reversal's energy against its polarisation, on the route where it's least, against the coercive fields along c of (111) HfO2 films with Ce, Y or Zr: 7.7 times as large on 5 values (mark 50%). This missed our marks. Films switch by nuclei and moving walls.", "Barriers have no measured values. Other dopants weren't checked, nor the effects of vacancies or strain.", "VASP's r²SCAN+rVV10 differs by 4% on 22 barriers (of 74 meV per formula unit on average).", "In undoped crystals, on 24 barriers (of 106 meV per formula unit on average), the differences from the RPA are 5% for r²SCAN+rVV10, 7% for r²SCAN, 5% for PBEsol, 9% for LDA and 12% for HSE06.", "The free path is searched twice, the second time harder, and the lower sound one is kept. ", "Our DFT code warns that the Berry phases' mesh is coarse, but 2×2×4 k-points changed 15 polarisations by 0.3% at most.", "Another quasi-random arrangement of the dopants changed 48 uniform barriers by 11% on average, and 37 meV per formula unit at most."], "starting_state": {"r²SCAN+rVV10": {"a_b_c_A": [5.23, 5.044, 5.091], "angles_deg": [88.3, 88.5, 88.6], "volume_per_cation_site_A3": 33.54, "by_element": {"Y": {"coordination": 6.4, "bond_A": 2.245, "bader_charge_e": 2.23}, "Zr": {"coordination": 6.7, "bond_A": 2.13, "bader_charge_e": 2.68}, "O": {"coordination": 3.4, "bond_A": 2.134, "bader_charge_e": -1.35}}, "mean_anion_shifts_from_fluorite_A": {"tetragonal_along_a": 0.337, "polar_along_c": 0.277, "antipolar_along_c": 0.269}, "mean_stress_in_the_plane_GPa": -7.6}, "gap_eV": {"r²SCAN+rVV10": 3.7, "HSE06": 4.8}}, "uniform_reversal": {"by the tetragonal structure": {"motion": "The threefold oxygens go back through their fluorite sites, and the same layers end polar.", "barrier_meV_per_formula_unit": {"r²SCAN+rVV10": 27.9, "r²SCAN": 27.6, "PBEsol": 26.5, "LDA": 22.1, "HSE06": 25.6}, "polarisation_uC_per_cm2": {"r²SCAN+rVV10": 50.4, "r²SCAN": 48.8, "PBEsol": 50.9, "LDA": 51.6}, "steepest_slope_as_a_field_there_and_back_MV_per_cm": {"r²SCAN+rVV10": [8.0, 6.0], "r²SCAN": [6.9, 4.9], "PBEsol": [7.7, 5.8], "LDA": [10.5, 8.6]}, "reversed_state's_energy_meV_per_formula_unit": {"r²SCAN+rVV10": 15.8, "r²SCAN": 15.8, "PBEsol": 14.4, "LDA": 13.5}, "r²SCAN+rVV10": {"tetragonal_minimum": "yes", "note": "A structure on the way lies below both polar states, so they're only metastable against it.", "polarisation_normal_to_the_film_uC_per_cm2": 30.0, "anions'_mean_travel_against_the_cations_A": 0.541, "effective_charge_of_an_anion_over_that_travel_e": -1.98, "images": {"charge_switched_uC_per_cm2": [0.0, 6.6, 13.7, 21.9, 30.2, 39.9, 50.3, 60.9, 71.5, 82.2, 87.9, 94.1, 100.7], "energy_meV_per_formula_unit": [0.0, 4.2, 12.1, 16.5, 12.0, 0.4, -7.0, 2.3, 19.6, 28.0, 25.6, 19.6, 15.8], "largest_force_left_eV_per_A": 0.04}}, "top": {"r²SCAN+rVV10": {"a_b_c_A": [5.233, 5.071, 5.085], "angles_deg": [88.1, 88.5, 88.3], "volume_per_cation_site_A3": 33.69, "by_element": {"Y": {"coordination": 6.5, "bond_A": 2.243, "bader_charge_e": 2.24}, "Zr": {"coordination": 6.5, "bond_A": 2.13, "bader_charge_e": 2.69}, "O": {"coordination": 3.3, "bond_A": 2.136, "bader_charge_e": -1.35}}, "mean_anion_shifts_from_fluorite_A": {"tetragonal_along_a": 0.291, "polar_along_c": -0.158, "antipolar_along_c": -0.13}, "mean_stress_in_the_plane_GPa": -6.5}, "gap_eV": {"r²SCAN+rVV10": 4.04, "HSE06": 5.14}}}, "with the layers changing roles": {"motion": "The spacer layers turn polar as the polar ones turn into spacers. Halfway is the Pbcn structure, or the tetragonal one where the antipolar shift vanishes.", "barrier_meV_per_formula_unit": {"r²SCAN+rVV10": 32.2, "r²SCAN": 30.8, "HSE06": 29.9}, "polarisation_uC_per_cm2": {"r²SCAN+rVV10": 52.0, "r²SCAN": 49.9, "PBEsol": 52.5, "LDA": 53.0}, "steepest_slope_as_a_field_there_and_back_MV_per_cm": {"r²SCAN+rVV10": [8.2, 5.4], "r²SCAN": [6.7, 4.2], "PBEsol": [7.8, 5.2], "LDA": [10.8, 8.2]}, "reversed_state's_energy_meV_per_formula_unit": {"r²SCAN+rVV10": 19.0, "r²SCAN": 19.3, "PBEsol": 20.0, "LDA": 21.0}, "antipolar_shift_near_halfway_A": {"r²SCAN+rVV10": 0.01, "r²SCAN": 0.01, "PBEsol": 0.01, "LDA": 0.01}, "r²SCAN+rVV10": {"note": "A structure on the way lies below both polar states, so they're only metastable against it.", "polarisation_normal_to_the_film_uC_per_cm2": 31.0, "anions'_mean_travel_against_the_cations_A": 0.559, "effective_charge_of_an_anion_over_that_travel_e": -1.98, "images": {"charge_switched_uC_per_cm2": [0.0, 10.7, 21.4, 31.4, 40.1, 46.3, 51.9, 57.0, 64.2, 73.0, 82.6, 93.5, 104.1], "energy_meV_per_formula_unit": [0.0, 9.2, 16.9, 11.8, 2.2, -2.9, -3.5, 0.4, 11.3, 25.5, 32.4, 26.3, 19.0], "largest_force_left_eV_per_A": 0.04}}, "top": {"r²SCAN+rVV10": {"a_b_c_A": [5.228, 5.074, 5.086], "angles_deg": [88.0, 88.6, 88.3], "volume_per_cation_site_A3": 33.68, "by_element": {"Y": {"coordination": 6.7, "bond_A": 2.258, "bader_charge_e": 2.24}, "Zr": {"coordination": 6.4, "bond_A": 2.127, "bader_charge_e": 2.69}, "O": {"coordination": 3.3, "bond_A": 2.134, "bader_charge_e": -1.35}}, "mean_anion_shifts_from_fluorite_A": {"tetragonal_along_a": 0.292, "polar_along_c": -0.159, "antipolar_along_c": 0.143}, "mean_stress_in_the_plane_GPa": -6.8}, "gap_eV": {"r²SCAN+rVV10": 3.97, "HSE06": 5.06}}}, "across the cation planes": {"motion": "The threefold oxygens go on through a plane of cations, by the Pbcm structure. That moves charge the opposite way to the other two routes.", "barrier_meV_per_formula_unit": {"r²SCAN+rVV10": 119.4, "r²SCAN": 132.0, "PBEsol": 123.9, "LDA": 121.1, "HSE06": 152.6}, "polarisation_uC_per_cm2": {"r²SCAN+rVV10": 65.7, "r²SCAN": 67.0, "PBEsol": 65.9, "LDA": 66.6}, "steepest_slope_as_a_field_there_and_back_MV_per_cm": {"r²SCAN+rVV10": [13.8, 12.6], "r²SCAN": [14.4, 13.7], "PBEsol": [14.1, 13.3], "LDA": [14.5, 13.4]}, "reversed_state's_energy_meV_per_formula_unit": {"r²SCAN+rVV10": 7.3, "r²SCAN": 7.6, "PBEsol": 7.5, "LDA": 7.0}, "r²SCAN+rVV10": {"polarisation_normal_to_the_film_uC_per_cm2": 39.2, "anions'_mean_travel_against_the_cations_A": 0.697, "effective_charge_of_an_anion_over_that_travel_e": -2.01, "images": {"charge_switched_uC_per_cm2": [0.0, 7.2, 16.9, 29.9, 46.6, 65.6, 83.9, 100.6, 114.3, 124.1, 131.5], "energy_meV_per_formula_unit": [0.0, 5.2, 27.1, 64.1, 101.7, 119.4, 103.0, 64.9, 30.1, 11.9, 7.3], "largest_force_left_eV_per_A": 0.07}}, "top": {"r²SCAN+rVV10": {"a_b_c_A": [5.266, 4.999, 5.001], "angles_deg": [89.8, 89.1, 88.7], "volume_per_cation_site_A3": 32.9, "by_element": {"Y": {"coordination": 6.2, "bond_A": 2.258, "bader_charge_e": 2.23}, "Zr": {"coordination": 6.1, "bond_A": 2.116, "bader_charge_e": 2.67}, "O": {"coordination": 3.1, "bond_A": 2.11, "bader_charge_e": -1.34}}, "mean_anion_shifts_from_fluorite_A": {"tetragonal_along_a": 0.364, "polar_along_c": 0.615, "antipolar_along_c": 0.616}, "mean_stress_in_the_plane_GPa": -5.5}, "gap_eV": {"r²SCAN+rVV10": 3.56, "HSE06": 4.62}}}}, "easiest_uniform_route": {"r²SCAN+rVV10": "by the tetragonal structure", "r²SCAN": "by the tetragonal structure", "PBEsol": "by the tetragonal structure", "LDA": "by the tetragonal structure", "HSE06": "by the tetragonal structure"}, "lowest_free_path_found": {"search": "PET-MAD relaxed 14 paths, towards 3 reversed states. The one that was kept, by its r²SCAN+rVV10 top, began as the route by the tetragonal structure, taken as a moving front. It has 2 high summits in PET-MAD, of which r²SCAN+rVV10 refined 1.", "barrier_meV_per_formula_unit": {"r²SCAN+rVV10": 23.6, "r²SCAN": 23.4, "PBEsol": 22.3, "LDA": 18.2, "HSE06": 22.1}, "r²SCAN+rVV10": {"barrier_eV_per_cell": 0.76, "barrier_over_the_lowest_uniform_one": 0.85, "rows_of_oxygen_at_the_top": {"under a fifth of the way": 0, "on their way": 5, "over four fifths of the way": 3}}, "top": {"r²SCAN+rVV10": {"a_b_c_A": [5.223, 5.077, 5.092], "angles_deg": [87.9, 88.6, 88.3], "volume_per_cation_site_A3": 33.71, "by_element": {"Y": {"coordination": 6.5, "bond_A": 2.241, "bader_charge_e": 2.23}, "Zr": {"coordination": 6.5, "bond_A": 2.132, "bader_charge_e": 2.69}, "O": {"coordination": 3.3, "bond_A": 2.138, "bader_charge_e": -1.35}}, "mean_anion_shifts_from_fluorite_A": {"tetragonal_along_a": 0.291, "polar_along_c": -0.162, "antipolar_along_c": -0.13}, "mean_stress_in_the_plane_GPa": -5.9}, "gap_eV": {"r²SCAN+rVV10": 4.09, "HSE06": 5.19}}}, "changes": {"from": "ZrO2 with Y on 6.25% of the cation sites and compensating vacancies on 1.56% of the O sites, as a (111) film at 0% biaxial strain", "the barrier to uniform reversal by the tetragonal structure, in meV per formula unit": {"r²SCAN+rVV10": -4.3, "r²SCAN": -4.3, "PBEsol": -5.2, "LDA": -6.0, "HSE06": -6.0, "methods_agree_on_the_sign": "yes"}, "the barrier to uniform reversal with the layers changing roles, in meV per formula unit": {"r²SCAN+rVV10": -0.7, "HSE06": -1.9, "methods_agree_on_the_sign": "too close to tell"}, "the barrier to uniform reversal across the cation planes, in meV per formula unit": {"r²SCAN+rVV10": -15.4, "r²SCAN": -13.5, "PBEsol": -13.5, "LDA": -16.2, "HSE06": -12.3, "methods_agree_on_the_sign": "yes"}, "the barrier on the lowest free path found, in meV per formula unit": {"r²SCAN+rVV10": -5.0, "r²SCAN": -5.2, "PBEsol": -5.6, "LDA": -5.9, "HSE06": -6.0, "methods_agree_on_the_sign": "yes"}, "the polarisation that reverses by the tetragonal structure, in μC/cm²": {"r²SCAN+rVV10": 2.4, "r²SCAN": 2.6, "PBEsol": 2.1, "methods_agree_on_the_sign": "yes"}, "the polarisation that reverses across the cation planes, in μC/cm²": {"r²SCAN+rVV10": -0.9, "r²SCAN": -0.8, "PBEsol": -0.5, "LDA": -0.2, "methods_agree_on_the_sign": "too close to tell"}}, "r²SCAN+rVV10_structure_at_the_top_by_the_tetragonal_structure": {"cell_A": [[10.464, 0.19, 0.149], [0.114, 10.14, 0.149], [0.114, 0.19, 10.167]], "fractional_positions": {"Y": "0.9892 0.0061 0.0258; 0.2538 0.5078 0.2827", "Zr": "0.9889 0.0075 0.5298; 0.0139 0.2445 0.2784; 0.0034 0.2511 0.7764; 0.9932 0.5081 0.0305; 0.9883 0.5066 0.5268; 0.0106 0.7479 0.2752; 0.0084 0.7438 0.7798; 0.2587 0.0065 0.2786; 0.2590 0.0041 0.7767; 0.2341 0.2373 0.0118; 0.2408 0.2475 0.5321; 0.2613 0.5093 0.7849; 0.2428 0.7514 0.0297; 0.2385 0.7434 0.5304; 0.4912 0.0065 0.0257; 0.4859 0.0038 0.5247; 0.5120 0.2383 0.2853; 0.5010 0.2486 0.7784; 0.5104 0.5125 0.0142; 0.4897 0.5062 0.5248; 0.5097 0.7405 0.2763; 0.5048 0.7497 0.7724; 0.7664 0.0104 0.2862; 0.7596 0.0133 0.7821; 0.7362 0.2494 0.0354; 0.7404 0.2478 0.5342; 0.7645 0.5083 0.2817; 0.7638 0.5138 0.7815; 0.7430 0.7568 0.0285; 0.7419 0.7511 0.5277", "O": "0.1410 0.1196 0.1489; 0.1090 0.1073 0.3966; 0.1401 0.1092 0.6457; 0.1161 0.1246 0.8942; 0.1111 0.3684 0.1288; 0.1621 0.3458 0.3807; 0.0802 0.3542 0.6214; 0.1572 0.3619 0.8697; 0.1394 0.6202 0.1420; 0.1071 0.6185 0.4037; 0.1418 0.6073 0.6506; 0.1134 0.6160 0.8995; 0.0950 0.8584 0.1336; 0.1739 0.8542 0.3741; 0.0790 0.8523 0.6224; 0.1611 0.8591 0.8748; 0.3883 0.1568 0.1454; 0.3583 0.1346 0.4015; 0.3921 0.1339 0.6521; 0.3587 0.1287 0.8956; 0.4184 0.3896 0.3747; 0.3352 0.3884 0.6352; 0.3975 0.3811 0.9097; 0.3975 0.6217 0.1461; 0.3648 0.6434 0.4048; 0.3923 0.6326 0.6535; 0.3651 0.6346 0.8992; 0.3335 0.9019 0.1178; 0.4245 0.9018 0.3625; 0.3311 0.8908 0.6211; 0.4129 0.8929 0.8726; 0.6382 0.1100 0.1555; 0.6153 0.1110 0.4095; 0.6371 0.1191 0.6581; 0.6055 0.1314 0.9074; 0.5701 0.3578 0.1291; 0.6715 0.3515 0.3710; 0.5815 0.3584 0.6270; 0.6531 0.3787 0.8847; 0.6489 0.6134 0.1449; 0.6112 0.6088 0.3970; 0.6423 0.6143 0.6470; 0.6164 0.6311 0.8953; 0.5770 0.8513 0.1187; 0.6694 0.8512 0.3660; 0.5807 0.8563 0.6195; 0.6571 0.8735 0.8788; 0.8840 0.1482 0.1575; 0.8625 0.1413 0.4059; 0.8916 0.1398 0.6528; 0.8514 0.1476 0.8989; 0.8347 0.3994 0.1196; 0.9216 0.3999 0.3697; 0.8306 0.3968 0.6258; 0.9158 0.4006 0.8737; 0.8958 0.6382 0.1531; 0.8576 0.6375 0.4026; 0.8924 0.6410 0.6519; 0.8614 0.6393 0.9037; 0.8287 0.8942 0.1292; 0.9219 0.8987 0.3725; 0.8227 0.9060 0.6138; 0.9081 0.8927 0.8634"}}, "run_times": ["tighter r²SCAN+rVV10 relaxations of the phases in our DFT code, 5 runs (95 atoms): 51 to 125 s each on 8 vCPUs (AMD EPYC, Intel Xeon).", "one route's r²SCAN+rVV10 relaxations and elastic bands in our DFT code, with starts and steps from PET-MAD, 3 runs (95 atoms): 1,012 to 1,279 s each on 8 vCPUs (AMD EPYC, Intel Xeon).", "a search for paths with PET-MAD, and its r²SCAN+rVV10 saddles in our DFT code, 2 runs (95 atoms): 983 to 1,283 s each on 16 vCPUs (AMD EPYC).", "r²SCAN+rVV10 single points in our DFT code, with a search for lower electronic states and Bader charges (95 atoms): 1,338 s on 8 vCPUs (AMD EPYC).", "the phases, bands and saddle relaxed again in r²SCAN, in our DFT code, with steps from PET-MAD (95 atoms): 1,728 s on 8 vCPUs (AMD EPYC).", "tighter r²SCAN relaxations of the phases in our DFT code (95 atoms): 315 s on 8 vCPUs (Intel Xeon).", "r²SCAN single points in our DFT code, with a search for lower electronic states (95 atoms): 565 s on 8 vCPUs (AMD EPYC).", "the phases, bands and saddle relaxed again in PBEsol, in our DFT code, with steps from PET-MAD (95 atoms): 1,461 s on 8 vCPUs (Intel Xeon).", "tighter PBEsol relaxations of the phases in our DFT code (95 atoms): 779 s on 8 vCPUs (Intel Xeon).", "PBEsol single points in our DFT code, with a search for lower electronic states (95 atoms): 263 s on 8 vCPUs (AMD EPYC 9755).", "the phases, bands and saddle relaxed again in LDA, in our DFT code, with steps from PET-MAD (95 atoms): 1,675 s on 8 vCPUs (Intel Xeon).", "tighter LDA relaxations of the phases in our DFT code (95 atoms): 225 s on 8 vCPUs (Intel Xeon).", "LDA single points in our DFT code, with a search for lower electronic states (95 atoms): 238 s on 8 vCPUs (Intel Xeon).", "HSE06 single points in our DFT code, with a search for lower electronic states (95 atoms): 2,534 s on 16 vCPUs (Intel Xeon).", "r²SCAN+rVV10 single points in our DFT code, with a search for lower electronic states and Berry phases (95 atoms): 2,682 s on 8 vCPUs (Intel Xeon).", "r²SCAN single points in our DFT code, with a search for lower electronic states and Berry phases (95 atoms): 2,270 s on 8 vCPUs (Intel Xeon).", "PBEsol single points in our DFT code, with a search for lower electronic states and Berry phases (95 atoms): 716 s on 8 vCPUs (Intel Xeon).", "LDA single points in our DFT code, with a search for lower electronic states and Berry phases (95 atoms): 923 s on 8 vCPUs (Intel Xeon)."]}